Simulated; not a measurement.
{"formula": "Pd3PtZn", "space_group": "C2/c", "property": "Bader charges", "method": {"name": "r²SCAN, with Bader's analysis of the density", "program": "our DFT code", "known_error": "In our tests on over 100 crystals, our DFT code's and VASP's mean charges of an element differed by 0.01 e in the median, and by about 0.3 e at most, in perchlorates, where our DFT code's match a calculation with all the electrons."}, "notes": ["A Bader charge is not an oxidation state: in a salt it's usually smaller, and in an alloy it also counts how the atoms share the space.", "Our own script averages the atoms' charges, and gives any maximum of the density on a bond between two like atoms of a non-metal or metalloid to those atoms.", "Electrons between the atoms, as in an electride, count as an atom's unless the density has a maximum there.", "The values leave out spin–orbit coupling."], "values": {"mean_charges_e": {"Pd": -0.09, "Pt": -0.38, "Zn": 0.63}, "mean_basin_volumes_Å3": {"Pd": 15.1, "Pt": 17.4, "Zn": 10.8}}, "structure": {"cell": {"a": 4.726, "b": 13.813, "c": 4.747, "beta": 108.65}, "sites": [["Pd", "4e", 0, 0.0512, 0.25], ["Pd", "4e", 0, 0.2485, 0.25], ["Pd", "4e", 0, 0.4477, 0.25], ["Pt", "4e", 0, 0.8487, 0.25], ["Zn", "4e", 0, 0.6489, 0.25]], "relaxed_in": "r²SCAN", "starting_structure": "a calculated one from the Alexandria database"}, "ground_state": {"method": "r²SCAN", "program": "our DFT code", "energy_above_hull_meV_per_atom": 21, "magnetic_order": "none", "kind_of_order_is_decided_in_this_method": false}, "run_times": {"this_property": ["Our DFT code, r²SCAN single point with Bader charges (10 atoms, 675 k-points): 20 s on 16 vCPUs (AMD EPYC)."]}}